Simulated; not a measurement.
{"what": "The passage of one F atom through monolayer 1H-MoS₂ with one S vacancy in the upper face.", "series": ["Non-metal atoms through monolayer 1H-MoS₂ with one S vacancy in the upper face (the atom changes)", "F atoms through openings in monolayer 1H-MoS₂ (the opening changes)", "F atoms through sheets with one chalcogen vacancy in the upper face (the sheet changes)"], "method": "Plane-wave PAW DFT in VASP 6.6.1, with Gaussian smearing of 0.01 eV, and a correction of the energy for the cell's dipole. Structures, and every value that names no other method, are from r²SCAN+rVV10 on Γ alone, at its own lattice constant. Structures, paths and vibrations are on quicker settings (450 eV, coarser grids and softer datasets), and the values under energies are single points at 500 eV. At each minimum and top the next lower total moment was tried too. So was the next higher, if the free guest and the empty sheet have that much, if moments were opposed, or if the gap for turning a spin was under 1.2 eV. Where a low-lying state had two or more unpaired electrons on separate atoms, one start with those opposed was tried as well. The values of HSE06+D3(BJ), rev-vdW-DF2, RPBE+D3(0) are single points at those structures, from r²SCAN+rVV10's lowest spin state and any of another total within 0.4 eV, and not their own minima or saddles. D3 is added by the library dftd3, with no three-body term. Each value under energies includes the change that r²SCAN+rVV10 gave on a shifted 2×2 k-mesh. The periodic cell is neutral, with one guest, and the sheet free-standing, with no substrate or field. Spin is collinear, with no spin–orbit coupling. Energies are static, with no zero-point or thermal terms, except where they say so.", "search": "The learned potential PET-MAD-S 1.6 proposed the structures: it dropped the atom on up to ten spots of each face (or of one, where they're alike) and put it at 16 random places in the sheet, all within 2.4 Å of the defect's middle, and relaxed 11 ways through, of which 2 had their minima relaxed in DFT. The minima and tops given here were then relaxed in r²SCAN+rVV10, with every atom free and the cell fixed, by our own optimiser. A hop's images were roughly relaxed across it, each with a spring to its proposed place, and its saddle was then converged with no spring. A saddle's order was tested only in the guest's own vibrations. The atom was also dropped into the widest channel in r²SCAN+rVV10 itself, and straight over the potential's best landing if that lay within the sheet and no other drop had reached it. The path is the lowest over all those hops, which may be joined through copies by symmetry. Hops that looked far lower than the highest weren't climbed. No path was tried on which the atom stays behind in place of one of the sheet's, or carries one away, so a lower route may exist.", "lab_check": "This kind missed its only measured barrier: r²SCAN+rVV10 gives 4.2 eV for H through flat graphene, four times the 1.0 eV that one lab infers for it (Sun et al., arXiv:1912.09220), perhaps of another process. H's binding to graphene is within 3% of a value inferred from its lifetime on graphite, and Si's bond in graphene's vacancy within 4% of its imaged length. Six of seven observed sites or moments are right. The exception is H on h-BN, which is seen on B in a thin film, and here rests unbonded. Nothing is checked for the chalcogenides, or for a barrier at a defect.", "known_errors": "The search can miss a lower path or minimum. Two random cases that were searched again, harder and from another seed, gave the same within 1 meV, which is too few to say how often. The cell's size is still untested for atoms. The other functionals are at the main one's lattice constant, so part of their spread is strain. In graphene and h-BN, RPBE gains about 0.8 eV for each Å by which the sheet's bonds lengthen in all, which can be most of a low barrier, and rev-vdW-DF2 a third of that. ", "definitions": "A minimum counts if the guest has pulled none of the sheet's atoms from its place and lies within 3.2 Å of the defect's axis, or else only where no other was found. A landing is the lowest such one that an atom dropped from that side relaxed into, which can lie within the sheet, or any lower one on the paths at over 2.1 Å from the middle on that side, if the way from there has the same top. A barrier is the path's top over that landing, so it leaves out the energy to get away again afterwards. The binding energy is the free atom's and the empty sheet's, less that of the deepest minimum that counts, which needn't lie on the path. A height is over the sheet's middle plane, as that lies about the atom.", "empty_sheet": {"cell": "Mo27S53", "lattice_constant_A": 3.176, "faces_are_alike": false, "widest_straight_channel_radius_to_the_nuclei_A": 1.77, "cell_moment_muB": 0, "gap_between_the_cells_levels_at_Γ_eV": {"r²SCAN+rVV10": 1.26, "HSE06+D3(BJ)": 1.72}, "about": "It was relaxed from the lowest form that an earlier search, in our DFT code, had found from starts near the plain cut. One whose atoms have hopped to other sites could be lower.", "largest_move_as_the_opening_relaxed_A": 0.1}, "free_atom_moment_muB": {"r²SCAN+rVV10": 1.0, "HSE06+D3(BJ)": 1.0, "rev-vdW-DF2": 1.0, "RPBE+D3(0)": 1.0}, "outcome": "In r²SCAN+rVV10 the top lies 1.5 eV over the free atom, so a landed atom leaves the sheet more easily than it passes, unless leaving has as high a barrier, which wasn't calculated.", "energies": {"barrier_from_above_eV": {"r²SCAN+rVV10": 5.96, "HSE06+D3(BJ)": 6.01, "rev-vdW-DF2": 5.7, "RPBE+D3(0)": 5.83}, "barrier_from_below_eV": {"r²SCAN+rVV10": 3.47, "HSE06+D3(BJ)": 3.72, "rev-vdW-DF2": 3.39, "RPBE+D3(0)": 3.71}, "binding_energy_eV": {"r²SCAN+rVV10": 4.46, "HSE06+D3(BJ)": 4.27, "rev-vdW-DF2": 4.44, "RPBE+D3(0)": 3.97}, "top_over_the_free_atom_eV": {"r²SCAN+rVV10": 1.5, "HSE06+D3(BJ)": 1.73, "rev-vdW-DF2": 1.27, "RPBE+D3(0)": 1.86}, "deepest_minimum_over_half_a_molecule_of_F₂_eV": {"r²SCAN+rVV10": -3.61, "HSE06+D3(BJ)": -3.52, "rev-vdW-DF2": -3.26, "RPBE+D3(0)": -2.99}, "top_over_half_a_molecule_of_F₂_eV": {"r²SCAN+rVV10": 2.35, "HSE06+D3(BJ)": 2.49, "rev-vdW-DF2": 2.44, "RPBE+D3(0)": 2.84}, "deepest_minimum_over_an_adatom_on_the_perfect_sheet_eV": {"r²SCAN+rVV10": -3.08, "HSE06+D3(BJ)": -3.14, "rev-vdW-DF2": -2.71, "RPBE+D3(0)": -2.53}, "top_over_an_adatom_on_the_perfect_sheet_eV": {"r²SCAN+rVV10": 2.89, "HSE06+D3(BJ)": 2.86, "rev-vdW-DF2": 2.99, "RPBE+D3(0)": 3.3}}, "agreement": {"barrier_from_above": "The 4 functionals span 0.31 eV (5% of r²SCAN+rVV10's value), and agree on the sign.", "binding_energy": "The 4 functionals span 0.49 eV (11% of r²SCAN+rVV10's value), and agree on the sign.", "top_over_the_free_atom": "The 4 functionals span 0.59 eV (39% of r²SCAN+rVV10's value), and agree on the sign."}, "the_guest's_vibrations_per_cm": {"about": "Harmonic, and negative where imaginary. The sheet is held still, so the top's lowest, which is taken as the one along the path, can be real. Those under about 100, or 200 for H, are within the noise.", "at_the_landing_from_above": [224, 330, 386], "at_the_top": [87, 230, 611]}, "what_zero_point_energy_would_add_to_the_barrier_eV": -0.01, "rates": {"about": "Passages a second of an atom at the upper landing, by harmonic transition-state theory with no tunnelling: the prefactor times exp(−barrier/kT). The prefactor has only the guest's own vibrations and zero-point energy, with the sheet held still and soft or imaginary modes taken as at least 50 cm⁻¹, so it's rough, by a factor of ten or more. It leaves out getting away on the far side, and the atom's leaving, pairing or etching the sheet by easier ways.", "at_25_C": {"log10_of_the_prefactor_per_s": 12.7, "log10_of_the_rate_per_s": {"r²SCAN+rVV10": -88.0, "HSE06+D3(BJ)": -88.8, "rev-vdW-DF2": -83.6, "RPBE+D3(0)": -85.8}, "spread_in_decades": 5.2}, "at_400_C": {"log10_of_the_prefactor_per_s": 12.8, "log10_of_the_rate_per_s": {"r²SCAN+rVV10": -31.8, "HSE06+D3(BJ)": -32.2, "rev-vdW-DF2": -29.9, "RPBE+D3(0)": -30.9}, "spread_in_decades": 2.3}}, "landing_from_above": {"height_A": 1.32, "nearest_neighbours_A": {"Mo": [2.15, 2.15]}, "moment_in_the_guest's_paw_sphere_muB": 0.05, "guest_bader_charge_e": -0.71, "largest_move_of_a_sheet_atom_A": 0.15, "cell_moment_muB": {"r²SCAN+rVV10": 1.0, "HSE06+D3(BJ)": 1.0, "rev-vdW-DF2": 1.0, "RPBE+D3(0)": 1.0}, "gap_between_the_cells_levels_at_Γ_eV": {"r²SCAN+rVV10": 0.75, "HSE06+D3(BJ)": 1.41}}, "landing_from_below": {"height_A": -2.96, "nearest_neighbours_A": {"S": [1.65]}, "moment_in_the_guest's_paw_sphere_muB": 0.01, "guest_bader_charge_e": -0.62, "largest_move_of_a_sheet_atom_A": 0.31, "cell_moment_muB": {"r²SCAN+rVV10": 1.0, "HSE06+D3(BJ)": 1.0, "rev-vdW-DF2": 1.0, "RPBE+D3(0)": 1.0}, "largest_opposed_moments_in_the_atoms'_spheres_muB": {"r²SCAN+rVV10": [0.53, -0.16], "HSE06+D3(BJ)": [0.63, -0.3]}, "gap_between_the_cells_levels_at_Γ_eV": {"r²SCAN+rVV10": 0.53, "HSE06+D3(BJ)": 1.19}}, "top_of_the_path": {"height_A": -0.74, "nearest_neighbours_A": {"Mo": [1.96, 2.13]}, "moment_in_the_guest's_paw_sphere_muB": 0.04, "guest_bader_charge_e": -0.74, "largest_move_of_a_sheet_atom_A": 1.27, "sheet_bonds_opened": ["Mo–S from 2.37 to 4.16 Å"], "cell_moment_muB": {"r²SCAN+rVV10": 1.0, "HSE06+D3(BJ)": 1.0, "rev-vdW-DF2": 1.0, "RPBE+D3(0)": 1.0}, "largest_opposed_moments_in_the_atoms'_spheres_muB": {"r²SCAN+rVV10": [0.52, -0.51], "HSE06+D3(BJ)": [0.73, -0.71]}, "gap_between_the_cells_levels_at_Γ_eV": {"r²SCAN+rVV10": 0.36, "HSE06+D3(BJ)": 0.89}, "energy_of_deforming_the_sheet_alone_eV": 5.06}, "path": {"about": "From above to below, in r²SCAN+rVV10 on the quicker settings and the coarser mesh. Energies count from the landing from above, and the images' include the smearing's entropy. Images are only roughly relaxed, on springs, and can lie a few per cent over a saddle. Of two humps in a hop that mirror each other only one was climbed.", "steps": [{"minimum_eV": 0.0, "height_A": 1.32, "nearest_neighbours_A": {"Mo": [2.15, 2.15]}}, {"hop": "climbed", "top_eV": 5.89, "images_height_A": [1.32, 1.09, 0.64, 0.23, -0.22, -0.74, -1.17, -1.58, -1.94, -2.24, -2.68, -2.84, -2.93, -2.96], "images_eV": [0.0, 0.86, 2.82, 4.47, 5.51, 5.89, 5.84, 5.71, 5.0, 4.48, 4.25, 3.35, 2.64, 2.45], "images_cell_moment_muB": [1.0, 1.0, 1.0, 1.0, 1.0, 1.0, 1.0, 1.0, 1.0, 1.0, 1.0, 1.0, 1.0, 1.0]}, {"minimum_eV": 2.45, "height_A": -2.96, "nearest_neighbours_A": {"S": [1.65]}}], "crosses_this_far_from_the_axis_A": 0.6, "higher_paths_tops_eV": [6.02]}, "structures": {"about": "Cartesian positions in Å, from r²SCAN+rVV10, of the guest and then of 24 of the sheet's atoms about its way.", "cell": [[14.29, 8.25, 0.0], [-14.29, 8.25, 0.0], [0.0, 0.0, 17.0]], "empty": ["Mo 3.14 -1.81 -0.03", "Mo 1.53 0.89 -0.08", "S 3.08 0.00 1.52", "S 3.17 0.02 -1.60", "Mo -1.53 0.89 -0.08", "S 0.00 0.00 -1.66", "Mo -3.17 3.65 0.00", "S -1.54 2.67 1.52", "S -1.60 2.73 -1.60", "Mo 0.00 3.63 -0.03", "S 1.54 2.67 1.52", "S 1.60 2.73 -1.60", "Mo 3.17 3.65 0.00", "Mo -1.58 -4.57 0.00", "Mo -3.14 -1.81 -0.03", "S -1.54 -2.67 1.52", "S -1.56 -2.75 -1.60", "Mo 1.58 -4.57 0.00", "Mo 0.00 -1.77 -0.08", "S 1.54 -2.67 1.52", "S 1.56 -2.75 -1.60", "Mo -4.74 0.92 0.00", "S -3.08 0.00 1.52", "S -3.17 0.02 -1.60"], "landing_from_above": ["F -0.22 -0.13 1.31", "Mo 3.16 -1.82 -0.02", "Mo 1.65 0.95 -0.15", "S 3.12 0.02 1.51", "S 3.23 -0.01 -1.64", "Mo -1.58 0.89 -0.01", "S 0.01 0.01 -1.58", "Mo -3.17 3.65 0.02", "S -1.56 2.71 1.56", "S -1.61 2.72 -1.55", "Mo 0.00 3.64 -0.02", "S 1.58 2.69 1.51", "S 1.60 2.80 -1.64", "Mo 3.17 3.68 -0.03", "Mo -1.59 -4.58 0.02", "Mo -3.16 -1.83 -0.01", "S -1.58 -2.73 1.56", "S -1.57 -2.76 -1.56", "Mo 1.57 -4.57 0.02", "Mo -0.02 -1.82 -0.01", "S 1.57 -2.70 1.56", "S 1.55 -2.75 -1.56", "Mo -4.77 0.91 0.01", "S -3.16 0.00 1.56", "S -3.17 0.02 -1.56"], "landing_from_below": ["F -0.03 0.01 -3.00", "Mo 3.15 -1.82 -0.03", "Mo 1.64 1.00 -0.12", "S 3.11 0.02 1.51", "S 3.22 0.00 -1.62", "Mo -1.61 0.93 -0.07", "S 0.02 -0.01 -1.35", "Mo -3.17 3.66 0.01", "S -1.54 2.70 1.54", "S -1.62 2.76 -1.60", "Mo 0.00 3.65 -0.04", "S 1.56 2.72 1.53", "S 1.62 2.81 -1.63", "Mo 3.17 3.68 -0.01", "Mo -1.60 -4.59 -0.01", "Mo -3.16 -1.83 -0.04", "S -1.58 -2.71 1.53", "S -1.62 -2.81 -1.63", "Mo 1.59 -4.58 -0.01", "Mo -0.04 -1.92 -0.12", "S 1.54 -2.70 1.51", "S 1.61 -2.79 -1.61", "Mo -4.76 0.91 0.01", "S -3.11 -0.01 1.54", "S -3.20 0.02 -1.60"], "top_of_the_path": ["F -0.73 -0.04 -0.88", "Mo 3.30 -1.89 -0.19", "Mo 1.80 0.74 -0.37", "S 3.15 -0.09 1.39", "S 3.48 -0.07 -1.80", "Mo -1.97 1.06 0.18", "S 0.96 -0.38 -2.39", "Mo -3.23 3.74 0.13", "S -1.66 2.81 1.72", "S -1.74 2.76 -1.48", "Mo -0.11 3.57 0.02", "S 1.51 2.43 1.38", "S 1.53 2.74 -1.65", "Mo 3.11 3.62 -0.02", "Mo -1.56 -4.46 -0.05", "Mo -3.27 -1.71 0.01", "S -1.34 -2.42 1.30", "S -1.63 -2.64 -1.68", "Mo 1.63 -4.61 -0.07", "Mo 0.34 -1.83 -0.47", "S 1.63 -2.65 1.34", "S 1.82 -3.00 -1.81", "Mo -4.90 0.94 0.14", "S -3.36 0.00 1.74", "S -3.40 0.09 -1.49"]}, "run_times": ["r²SCAN+rVV10 relaxations of the perfect sheet's unit in VASP, at eight lattice constants (3 atoms): 1,317 s on 8 vCPUs (AMD EPYC).", "r²SCAN+rVV10 relaxation in VASP, with any trials of other spin states, 9 runs (80 to 81 atoms): 375 to 7,702 s each on 32 vCPUs (AMD EPYC, Intel Xeon).", "a search for resting places and paths, by the learned potential PET-MAD-S 1.6 (81 atoms): 1,089 s on 8 vCPUs (AMD EPYC).", "r²SCAN+rVV10 relaxation of one image across its path, in VASP, 26 runs (81 atoms): 2,930 to 11,066 s each on 16 vCPUs (AMD EPYC, Intel Xeon).", "r²SCAN+rVV10 search for a saddle in VASP, with the guest's vibrations and any trials of other spin states there, 2 runs (81 atoms): 4,683 to 5,001 s each on 32 vCPUs (AMD EPYC).", "single points in VASP, with any trials of other spin states, by r²SCAN+rVV10, rev-vdW-DF2, RPBE+D3(0), 4 runs (80 to 81 atoms): 4,031 to 33,635 s each on 16 vCPUs (AMD EPYC).", "single points in VASP, with any trials of other spin states, by r²SCAN+rVV10, HSE06+D3(BJ), 4 runs (80 to 81 atoms): 2,617 to 14,159 s each on 32 vCPUs (AMD EPYC, Intel Xeon).", "single points in VASP, with any trials of other spin states, by r²SCAN+rVV10 (80 atoms): 3,102 s on 16 vCPUs (Intel Xeon).", "the guest's vibrations by finite differences, in r²SCAN+rVV10, in VASP (81 atoms): 2,159 s on 16 vCPUs (AMD EPYC).", "single points in VASP, with any trials of other spin states, by r²SCAN+rVV10, rev-vdW-DF2, RPBE+D3(0), 2 runs (1 to 2 atoms): 297 to 1,004 s each on 8 vCPUs (AMD EPYC, Intel Xeon).", "single points in VASP, with any trials of other spin states, by r²SCAN+rVV10, HSE06+D3(BJ), 2 runs (1 to 2 atoms): 240 to 512 s each on 8 vCPUs (AMD EPYC, Intel Xeon).", "single points in VASP, with any trials of other spin states, by r²SCAN+rVV10 (1 atoms): 207 s on 8 vCPUs (AMD EPYC).", "r²SCAN+rVV10 relaxation in VASP, with any trials of other spin states (2 atoms): 161 s on 8 vCPUs (Intel Xeon)."]}